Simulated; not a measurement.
{"formula": "SrBAsO5", "space_group": "P3_121", "property": "large polarons", "method": {"name": "r²SCAN, by Fröhlich's model and Feynman's solution of it, from the band masses, the Born charges and the vibrations at Γ", "program": "dft", "known_error": "In our tests on six simple semiconductors and halides, the electrons' coupling lay within 20% of the value that follows from measurements in five (listed by Devreese, arXiv:cond-mat/0004497) and was half of it in CuCl (whose measured phonon we took from memory), and holes, edges of d or f bands and compounds of Pb, Bi or Po weren't tested."}, "notes": ["Spin–orbit coupling is left out. Where the edge is made of the p, d or f levels of As, it can change a mass severalfold, and the other values change with the mass.", "Masses are in electron masses, at the polar phonons' energy from each band edge, and α is the Fröhlich coupling. The model leaves out short-range forces, which can trap a carrier whatever its α.", "The remaining notes are on the crystal's structure and ground state.", "The gap in r²SCAN is typically 20 to 30% too narrow, by our tests."], "caution": "Some of these results are doubtful; see the notes after them.", "structure": {"cell": {"a": 7.049, "c": 6.962}, "sites": [["Sr", "3a", 0.3934, 0, "1/3"], ["B", "3a", 0.8988, 0, "1/3"], ["As", "3b", 0.4105, 0, "5/6"], ["O", "3b", 0.9686, 0, "5/6"], ["O", "6c", 0.1452, 0.6, 0.3283], ["O", "6c", 0.1529, 0.337, 0.0235]], "relaxed_in": "r²SCAN", "starting_structure": "a guess, made by putting other elements into another crystal's structure, and relaxing or resizing it with learned potentials"}, "values": {"electron_frohlich_coupling": null, "electron_polaron_binding_meV": null, "electron_polaron_mass_m_e": null, "hole_frohlich_coupling": null, "hole_polaron_binding_meV": null, "hole_polaron_mass_m_e": null, "mean_longitudinal_polar_phonon_meV": null}, "ground_state": {"method": "r²SCAN", "program": "dft", "energy_above_hull_meV_per_atom": 0, "magnetic_order": "none"}, "notes_on_the_results": {"notes": ["A vibration at Γ is imaginary, at 73i cm⁻¹, so the crystal would distort. That vibration's kinetic energy is 92% O.", "ε∞ is 2.92. What follows is for the undistorted crystal, and leaves out any vibration that stays imaginary with the long wave's own field. By the others, 1/ε∞ − 1/ε₀, as a mean over directions, is 0.230. The longitudinal polar modes that screen most lie between 19 and 133 meV. One mean stands for them only roughly. Of all this, only ε∞ counts as a value.", "Electrons, at Γ: the conductivity mass is 0.53, and α uses ⟨√m⟩² = 0.53. Summed over the polar modes, α is 2.90, and with a mean phonon of 54 meV the length √(ħ/2mω) is 11.6 Å. The polaron is bound by 162 meV, and its mass is 0.97. None of these numbers for the electrons counts as a value, since the crystal would distort.", "Holes, at Γ: the conductivity mass is 1.4, and α uses ⟨√m⟩² = 3.0. Summed over the polar modes, α is 6.98, and with a mean phonon of 53 meV the length √(ħ/2mω) is 4.9 Å. The polaron is bound by 428 meV, and its mass is 280. With the band's anisotropy, the coupling is taken to add to the polaron's mass as α = 11.12 would in a round band. By direction and band, the masses run from about 0.57 to 16 or more, so one mass stands for them only roughly. The polaron's binding and mass are unsure, since so strongly coupled a carrier may well trap itself and hop, which a large polaron's model doesn't describe. None of these numbers for the holes counts as a value, since the crystal would distort."]}, "run_times": {"this_property": ["r²SCAN DFPT Γ-point phonons, permittivity and Born charges with their ground state (24 atoms, 48 k-points, 48-point k-mesh for the field's response in a reduced basis): 13 min on 16 vCPUs (Intel Xeon).", "r²SCAN single point with band energies, 3 runs (24 atoms, 48 k-points): from 14 s (bands at 26 k-points) to 19 s (bands at 56 k-points) on 16 vCPUs, summing to 51 s.", "r²SCAN single point with band energies (24 atoms, 48 k-points, bands at 9 k-points): 16 s on 4 vCPUs (AMD EPYC).", "Together these used 3.7 vCPU-hours."]}}